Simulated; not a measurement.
{"formula": "CrFeNi2", "space_group": "P4/mmm", "property": "magnetic ground state among collinear orders", "method": {"name": "r²SCAN", "program": "dft", "known_error": "On metals of V to Ni other than oxides and halides in our tests, it told rightly whether a magnet has a net moment or is an antiferromagnet in 82 of 96, made strong magnets' net moments 14% too large on average, and gave moments to 13 of 22 that have no magnetic order. Its competing phases and elements may have used any of our builds. Put on one zero, their energies agreed within 0.13 meV per atom in nine of ten, but about one magnetic run in fifty ended in another state."}, "notes": ["The moments are spins alone, and a site's is that within a sphere whose radius is about 0.4 of its atom's shortest bond.", "The polarisation is averaged over about 0.1 eV.", "Moments that are too large can reverse the polarisation's sign, as they do in iron.", "r²SCAN puts the magnetic metals Cr, Fe and Co too low in energy beside many of their compounds, so one that has been made can seem unstable, most of all where that element is among its competing phases.", "In our tests r²SCAN made most magnetic metals' net moments too large, a few by over half. A weak moment can be several times too large, and even a large one may not be real."], "caution": "Some of these results are doubtful; see the notes after them.", "structure": {"cell": {"a": 3.591, "c": 3.542}, "sites": [["Cr", "1a", 0, 0, 0], ["Fe", "1c", 0.5, 0.5, 0], ["Ni", "2e", 0, 0.5, 0.5]], "relaxed_in": "r²SCAN", "starting_structure": "a calculated one from the Alexandria database"}, "values": {"magnetic_order": "ferrimagnetic", "kind_of_order_is_decided_in_this_method": true, "net_moment_μB_per_formula_unit": 0.1, "magnetisation_T": 0.027, "site_moments_μB": {"Cr": 2.83, "Fe": -2.89, "Ni": -0.09}, "spin_polarisation_at_fermi_level_percent": 84, "list_of_orders": [{"order": "the ground state's order (spins opposed in all of the Cr–Fe pairs at 2.54 Å and none of the Cr–Cr pairs at 3.54 Å)", "energy_meV_per_magnetic_atom": -390}, {"order": "spins opposed in all of the Cr–Fe pairs at 2.54 Å and all of the Cr–Cr pairs at 3.54 Å", "energy_meV_per_magnetic_atom": -263}, {"order": "spins opposed in half of the Cr–Fe pairs at 2.54 Å and all of the Cr–Cr pairs at 3.54 Å", "energy_meV_per_magnetic_atom": -114}, {"order": "parallel spins", "energy_meV_per_magnetic_atom": 0}]}, "ground_state": {"method": "r²SCAN", "program": "dft", "energy_above_hull_meV_per_atom": 83}, "notes_on_the_results": {"notes": ["By their coarse meshes of k-points, the list's energies can be several meV off.", "Spins are opposed in all of the Cr–Fe pairs at 2.54 Å and in none of the Cr–Cr pairs at 3.54 Å.", "This is the lowest state found from 24 collinear starts. The list's distances and energies, per Cr or Fe atom, are from rougher runs with fewer k-points, on one structure close to the final one. With the two compared states relaxed and with the full k-points, this state lies 190 meV per Cr or Fe atom below parallel spins. The list leaves out further states, from −106 up."]}}